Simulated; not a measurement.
{"formula": "Ti4CoNiAs2", "space_group": "Pm", "property": "electric field gradients and quadrupole couplings", "method": {"name": "r²SCAN", "program": "our DFT code", "known_error": "In our tests on 74 crystals, none a known magnet or with a U, 83 quadrupole couplings lay typically 10% from the measured ones, but small ones can be far off, and in four salts with nearly degenerate d orbitals Fe's Mössbauer splittings were mostly 1.6 to 3 times too large."}, "notes": ["The gradients are for atoms at rest. Vzz is the tensor's principal value of largest size. A coupling is the size of eQVzz/h, for the isotope's tabulated quadrupole moment Q (Stone, IAEA, INDC(NDS)-0833, 2021). A site's number counts its element's sites in the structure's order.", "The gradient at Ni is less sure than the known error says. In our repeats of gradients over 0.3 × 10²¹ V/m² that passed our other checks, our DFT code's and VASP's sizes differed by over a quarter at 17 of 48 sites of Ni and 12 of 44 of Ir, against 4% of all others.", "The gradients are those of the magnetic state, whose order, uneven filling of the orbitals or slight distortion can give a site a gradient or an asymmetry that the structure's symmetry forbids. Where it makes a site's atoms differ, the largest is given. An NQR line leaves out the hyperfine field of that order, which would split it.", "The remaining notes are on the crystal's structure and ground state.", "r²SCAN puts the magnetic metals Cr, Fe and Co too low in energy beside many of their compounds, so one that has been made can seem unstable, most of all where that element is among its competing phases."], "caution": "The crystal's structure or ground state is in some doubt; see the notes after the results.", "structure": {"cell": {"a": 5.007, "b": 3.547, "c": 7.079, "beta": 109.48}, "sites": [["Ti", "1a", 0, 0, 0], ["Ti", "1a", 0.4586, 0, 0.4875], ["Ti", "1b", 0.0682, 0.5, 0.653], ["Ti", "1b", 0.5263, 0.5, 0.1262], ["Co", "1a", 0.3857, 0, 0.87], ["Ni", "1b", 0.1318, 0.5, 0.2715], ["As", "1a", 0.8878, 0, 0.3601], ["As", "1b", 0.6358, 0.5, 0.7754]], "relaxed_in": "r²SCAN", "starting_structure": "a calculated one from the Open Quantum Materials Database"}, "values": {"sites": {"Ti1": {"Vzz_1e21_V_per_m2": -2.62, "asymmetry": 0.18, "isotope": "49Ti", "quadrupole_coupling_size_MHz": 15.6, "highest_NQR_line_MHz": 3.34}, "Ti2": {"Vzz_1e21_V_per_m2": 0.88, "asymmetry": 0.18, "isotope": "49Ti", "quadrupole_coupling_size_MHz": 5.24, "highest_NQR_line_MHz": 1.12}, "Ti3": {"Vzz_1e21_V_per_m2": 1.05, "asymmetry": 0.23, "isotope": "49Ti", "quadrupole_coupling_size_MHz": 6.25, "highest_NQR_line_MHz": 1.33}, "Ti4": {"Vzz_1e21_V_per_m2": -1.01, "asymmetry": 0.53, "isotope": "49Ti", "quadrupole_coupling_size_MHz": 6.05, "highest_NQR_line_MHz": 1.26}, "Co": {"Vzz_1e21_V_per_m2": -3.29, "asymmetry": 0.11, "isotope": "59Co", "quadrupole_coupling_size_MHz": 33.5, "highest_NQR_line_MHz": 7.16}, "Ni": {"Vzz_1e21_V_per_m2": -2.55, "asymmetry": 0.57, "isotope": "61Ni", "quadrupole_coupling_size_MHz": 10.0, "highest_NQR_line_MHz": 5.27}, "As1": {"Vzz_1e21_V_per_m2": 1.42, "asymmetry": 0.05, "Vzz_axis": "at 67° to its shortest bond (to Ni)", "isotope": "75As", "quadrupole_coupling_size_MHz": 10.7, "highest_NQR_line_MHz": 5.33}, "As2": {"Vzz_1e21_V_per_m2": 0.74, "asymmetry": 0.15, "Vzz_axis": "at 67° to its shortest bond (to Co)", "isotope": "75As", "quadrupole_coupling_size_MHz": 5.58, "highest_NQR_line_MHz": 2.8}}}, "ground_state": {"method": "r²SCAN", "program": "our DFT code", "energy_above_hull_meV_per_atom": 89, "magnetic_order": "antiferromagnetic", "kind_of_order_is_decided_in_this_method": false}, "notes_on_the_results": {"notes": ["By Löwdin's projections, As1's p orbital along the axis of Vzz holds 1.36 electrons, and the two across it 1.35 each on average; As2's p orbital along the axis of Vzz holds 1.36 electrons, and the two across it 1.35 each on average. These counts move charge from anions to cations, so they compare only between sites with like neighbours, and to about 0.03 electron. In our tests an imbalance of under 0.2 electron followed the gradient poorly.", "At Ti1, Ti2, Ti3, Ti4, Co and Ni, a coarser mesh of k-points may change the gradient by up to a quarter, or by 0.04 × 10²¹ V/m² where it is small.", "The remaining notes are on the crystal's structure and ground state.", "The magnetic order is undecided, since the lowest states are too close to rank with confidence. DFT often gives a metal weak moments that the real one lacks, so this one's may not be real."]}, "run_times": {"this_property": ["Our DFT code, r²SCAN single point with electric field gradients, 2 runs (16 atoms, spin-polarised): 6.7 min (384 k-points) and 8.2 min (968 k-points) on 16 vCPUs.", "Our DFT code, r²SCAN single point (16 atoms, 384 k-points, spin-polarised): 5.5 min on 16 vCPUs (AMD EPYC).", "Together these used 5.4 vCPU-hours."]}}